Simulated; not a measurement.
{"formula": "Ba5(BO3)3Br", "space_group": "C222_1", "property": "Bader charges", "method": {"name": "r²SCAN, with Bader's analysis of the density", "program": "our DFT code", "known_error": "In our tests on over 100 crystals, our DFT code's and VASP's mean charges of an element differed by 0.01 e in the median, and by about 0.3 e at most, in perchlorates, where our DFT code's match a calculation with all the electrons."}, "notes": ["A Bader charge is not an oxidation state: in a salt it's usually smaller, and in an alloy it also counts how the atoms share the space.", "Our own script averages the atoms' charges, and gives any maximum of the density on a bond between two like atoms of a non-metal or metalloid to those atoms.", "The remaining notes are on the crystal's structure and ground state.", "The gap in r²SCAN is typically 20 to 30% too narrow, by our tests."], "structure": {"cell": {"a": 10.537, "b": 14.842, "c": 8.071}, "sites": [["Ba", "4a", 0.2417, 0, 0], ["Ba", "4b", 0, 0.3599, 0.25], ["Ba", "4b", 0, 0.6385, 0.25], ["Ba", "8c", 0.1394, 0.1314, 0.4334], ["B", "4a", 0.6236, 0, 0], ["B", "8c", 0.192, 0.2091, 0.0299], ["O", "4a", 0.4913, 0, 0], ["O", "8c", 0.1201, 0.1489, 0.1198], ["O", "8c", 0.1402, 0.2914, 0.9861], ["O", "8c", 0.1829, 0.3124, 0.4878], ["O", "8c", 0.186, 0.4995, 0.8494], ["Br", "4b", 0, 0.9433, 0.25]], "relaxed_in": "r²SCAN", "starting_structure": "a calculated one from the Materials Project"}, "values": {"mean_charges_e": {"Ba": 1.6, "B": 2.38, "O": -1.6, "Br": -0.77}, "mean_basin_volumes_Å3": {"Ba": 24.6, "B": 1.8, "O": 16.8, "Br": 35.4}}, "ground_state": {"method": "r²SCAN", "program": "our DFT code", "energy_above_hull_meV_per_atom": 0, "magnetic_order": "none"}, "run_times": {"this_property": ["Our DFT code, r²SCAN single point with Bader charges (36 atoms, 72 k-points): 32 s on 16 vCPUs (AMD EPYC)."]}}